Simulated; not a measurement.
{"molecule": "SnH3(CF3)", "what": "The cross section and rate for the ionisation of trihydrido(trifluoromethyl)tin by electrons, with its polarisability, in the gas", "formula": "CH3F3Sn", "ligands": {"CF3": "trifluoromethyl"}, "about": "Each species is calculated as one molecule in vacuum, in its lowest form found. Molecules are chosen to fill series, and some have never been made.", "series": ["The ions of MH3(CF3), in the gas", "The ions of SnH3X, in the gas", "The ions of SnHₙ(CF3), in the gas"], "method": {"structure": "The lowest form found of the neutral, a singlet, from starts that the learned potential OrbMol-v2 proposed. It was relaxed in ωB97X-D3(BJ), in PySCF.", "cross_section": "The binary-encounter-Bethe (BEB) model of Kim and Rudd (Phys. Rev. A 50, 3954), a formula with no fitted constant, on the binding and kinetic energies of Hartree–Fock orbitals from PySCF 2.15.1. Those are in def2-TZVP. The level with the largest share (95%) of the orbital that ωB97X-D3(BJ)'s ion lacks is moved to ωB97M-V's vertical ionisation energy, as is any that lies above that, and the others keep Hartree–Fock's energies, which are often too deep. The rates depend strongly on those levels, so they're rougher than the peak. It's the total over all the ions that a collision gives, but leaves out excitation followed by autoionisation. Orbitals of like energies are listed together. Atoms beyond Ne have that basis uncontracted, and SBKJC core potentials, after Huo and Kim (Chem. Phys. Lett. 319, 576). Ionisation from those cores is left out.", "on_G₀W₀'s_levels": "The same sum, on ωB97X-D3(BJ)'s orbitals in that basis, with their binding energies from PySCF's G₀W₀ (density-fitted, by analytic continuation), and with no level moved. Each estimates a band of the photoelectron spectrum, without spin–orbit coupling, though beyond about 20 eV a real band often breaks up into satellites. Levels that DFT puts deeper than 40 eV only keep DFT's energies, and are marked so. A level's make-up is Löwdin's, in the free atoms' orbitals.", "dipole_and_polarisability": "ωB97M-V without its VV10 term, in PySCF, with all electrons in x2c-TZVPPall and diffuse functions. The polarisability is the electronic part alone, from the dipole in small static fields."}, "checks_against_measurements": ["On 13 measured peak cross sections of main-group molecules (etchants, CO2 and halides of Si, Ga, Ge and Sn), BEB on Hartree–Fock's levels is off by a mean of 1.54 Å² (20.6%), and it misses the limits that were set beforehand (20% in values, 50% in their differences, and 85% of those with the right sign). Its mean signed error is -9.8%, and its largest is 3.71 Å². Its differences between related molecules are 38% off, and 10 of the 11 that are clearly not zero have the right sign. On those 13, BEB on G₀W₀'s levels is off by 22.7%, and misses the limits too. On 7 more (alcohols, oxides of nitrogen and C2H2), which are too few to judge, the two are off by 12.5% and 20.6%, or 16.1% and 19.5% with a rough value for SiMe4.", "The rates, and the cross sections away from the peak, aren't checked.", "On 240 measured photoelectron bands up to 20 eV, of 50 small closed-shell molecules with no metal (matched in order), G₀W₀ is off by a mean of 0.24 eV (1.6%) and at most 1.0 eV, which passes the limit of 3% that was set beforehand. On 58 measured first bands of closed shells, many with heavy atoms, G₀W₀ is off by a mean of 0.15 eV (1.3%) and at most 0.5 eV, which passes the limit of 3% that was set beforehand. Radicals' aren't checked.", "On 16 measured polarisabilities (of hydrides, halides, three metallocenes and OsO4), ωB97M-V is off by a mean of 0.31 Å³ (3.6%), which passes the limit of 6% that was set beforehand, as do its trends. It had no case like this one, so this counts as unchecked."], "vertical_ionisation_energy_eV": {"ωB97M-V": 11.26, "PBE0-D3(BJ)": 11.11, "r²SCAN-D4": 10.89, "B2GP-PLYP-D3(BJ)": 11.29, "CCSD(T)": 11.4}, "Hartree–Fock_orbitals_[binding_eV,kinetic_eV,electrons]": [[12.6, 49.7, 2, "moved to the ionisation energy"], [13.0, 12.9, 4], [17.4, 94.3, 2], [17.8, 90.7, 4], [18.5, 25.5, 2], [19.0, 84.7, 4], [21.9, 75.6, 4], [22.0, 55.1, 2], [25.9, 77.5, 2], [44.1, 105.5, 4], [46.5, 91.9, 2], [312.4, 436.5, 2], [716.4, 1013.4, 6]], "BEB_cross_section_Å²": {"12 eV": 0.0548, "15 eV": 0.704, "20 eV": 2.14, "30 eV": 4.96, "50 eV": 7.58, "70 eV": 8.42, "100 eV": 8.56, "200 eV": 7.3, "500 eV": 4.58, "1000 eV": 2.86}, "its_peak": {"eV": 90, "Å²": 8.6}, "BEB_rate_coefficient_for_Maxwellian_electrons_m³_per_s": {"kT = 2 eV": {"value": 9e-17, "with_the_methods'_highest_and_lowest_ionisation_energies": [8.6e-17, 1e-16]}, "kT = 3 eV": {"value": 9.6e-16, "with_the_methods'_highest_and_lowest_ionisation_energies": [9.4e-16, 1e-15]}, "kT = 5 eV": {"value": 7.8e-15, "with_the_methods'_highest_and_lowest_ionisation_energies": [7.7e-15, 8.1e-15]}, "kT = 10 eV": {"value": 4.8e-14, "with_the_methods'_highest_and_lowest_ionisation_energies": [4.8e-14, 4.9e-14]}}, "on_G₀W₀'s_levels": {"G₀W₀_levels_[binding_eV,kinetic_eV,electrons,make-up]": [[11.6, 56.1, 2, "38% F 2p, 20% Sn 5p"], [12.6, 14.2, 4, "62% H 1s, 34% Sn 5p"], [15.0, 96.3, 2, "100% F 2p"], [15.6, 90.7, 4, "97% F 2p"], [16.6, 85.1, 4, "99% F 2p"], [17.1, 35.8, 2, "34% F 2p, 29% Sn 5s"], [19.6, 39.9, 2, "37% F 2p, 28% C 2p"], [19.8, 77.3, 4, "76% F 2p"], [23.1, 80.0, 2, "54% F 2p, 21% C 2s"], [37.8, 105.9, 4, "83% F 2s"], [40.3, 90.2, 2, "69% F 2s"], [285.9, 436.0, 2, "100% C 1s", "DFT's"], [674.6, 1012.8, 6, "100% F 1s", "DFT's"]], "BEB_cross_section_Å²": {"12 eV": 0.0233, "15 eV": 0.759, "20 eV": 2.58, "30 eV": 5.79, "50 eV": 8.63, "70 eV": 9.52, "100 eV": 9.63, "200 eV": 8.16, "500 eV": 5.09, "1000 eV": 3.17}, "its_peak": {"eV": 88, "Å²": 9.68}, "BEB_rate_coefficient_for_Maxwellian_electrons_m³_per_s": {"kT = 2 eV": 1e-16, "kT = 3 eV": 1.1e-15, "kT = 5 eV": 9.1e-15, "kT = 10 eV": 5.6e-14}, "agreement": "Its first level, at 11.63 eV, is 3% above ωB97M-V's vertical ionisation energy without its spin–orbit shift. Its peak is 13% above that on Hartree–Fock's levels, and its rate at kT = 3 eV is 15% above theirs."}, "in_ωB97M-V": {"dipole_moment_D": 2.55, "mean_polarisability_Å³": 8.41}, "atoms_in_ωB97X-D3(BJ)_Å": "Sn 0.000 0.000 0.000; H -1.430 -0.861 0.289; H 1.218 -0.408 1.104; H 0.521 -0.160 -1.604; F 0.641 2.902 0.218; C -0.458 2.119 0.318; F -0.985 2.346 1.544; F -1.352 2.591 -0.580", "run_times": ["ωB97X-D3(BJ) relaxations of a neutral species, with its vibrations, and its single points in four functionals and with spin–orbit coupling, and its ions at that structure, its Hartree–Fock orbitals and its dipole in small fields, in PySCF (8 atoms): 396 s on 4 vCPUs (AMD EPYC).", "ωB97X-D3(BJ) single points of a neutral and its cation, with the neutral's Hartree–Fock orbitals and G0W0 levels, in PySCF (8 atoms): 51 s on 4 vCPUs (Intel Xeon)."]}